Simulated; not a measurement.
{"formula": "AlF3", "space_group": "R-3c", "property": "a dopant's or impurity's charge states, levels and formation energy", "of": {"defect": "interstitial Ag"}, "series": ["Guests between the atoms in AlF3 (R-3c)", "Ag between the atoms in different crystals"], "results": {"r²SCAN": {"method": {"name": "r²SCAN supercell at one k-point, searched from several starting structures in PBEsol, corrected for its size, and set against HSE06's band edges, with the energies of the states that are stable or nearly so from a larger supercell of 152 atoms", "program": "VASP 6.6.1 for the supercells and the alignment of the band edges, and our DFT code for the host's permittivities, gap in HSE06 and competing phases, with our own scripts for the search, the relaxations and the size correction", "known_error": "As it's run here, against 10 measured levels of interstitials (all in Si or Ge), this method was 0.08 eV off on average, or 7% of the gap (18% at worst), where guessing mid-gap is 27% off. Any that it didn't find in the gap (2) count as at its edge. That passed our mark. As it's run here, against 33 measured levels of 4d and 5d metals on a site (21 in Si or Ge), this method was 0.18 eV off on average, or 14% of the gap (35% at worst), and mostly too high, where guessing mid-gap is 26% off. Any that it didn't find in the gap (5) count as at its edge. That passed our mark. The tests of the method as it's run here weren't blind: the calculation, and our rules for which values count, were refined after results on those cases had been seen, though nothing was fitted to them. Formation energies were checked only for 8 interstitial 3d metals in Si, and were 0.43 eV (16%) from measured ones on average, and mostly too low.", "formation_energies": "They are VASP's, all lowered by 0.08 eV, which is our DFT code's difference from it on single points at a charge of +1, each with its own elements. That is because VASP's PAW files here are lighter."}, "values": {"host_band_gap_in_HSE06_eV": 10.52, "stable_charges": [2, 1, -1], "further_charges_may_be_stable": true, "transition_levels": [{"charges": "+2/+1", "above_valence_band_eV": 1.32, "below_conduction_band_eV": 9.19}, {"charges": "+1/-1", "above_valence_band_eV": 8.91, "below_conduction_band_eV": 1.61}], "formation_energy_with_fermi_level_at_valence_band_top_eV": {"+3": -3.45, "+2": -4.16, "+1": -2.84, "0": 6.09, "-1": 14.97}, "formation_energy_with_fermi_level_in_mid_gap_eV": 2.42, "growth_for_these_energies": {"favours_the_defect": "most", "chemical_potentials_from_elements_at_0_K_eV": {"Ag": 0.0}, "in_equilibrium_with": ["elemental Ag"]}, "unpaired_electrons": {"+2": 1, "+1": 0, "-1": 0}, "capture_of_a_carrier": {"charge_before": -1, "captures": "hole", "zero_phonon_line_eV": 8.89, "relaxation_energy_eV": 3.0, "mean_phonon_energy_meV": null, "huang_rhys_factor": null, "classical_barrier_to_nonradiative_capture_eV": null, "emission_peak_if_radiative_eV": 5.89, "emission_width_at_300_K_eV": 1.01}}, "bader_charges": {"method": "Bader's partition of r²SCAN's density in our DFT code, on VASP's structures and spins, in units of e. They are usually much smaller than formal charges.", "by_the_cell's_charge": {"+2": {"guest": 1.33, "nearest_neighbours": [{"element": "F", "count": 6, "mean_charge": -0.83, "in_the_perfect_crystal": -0.89}]}, "+1": {"guest": 0.79, "nearest_neighbours": [{"element": "F", "count": 9, "mean_charge": -0.88, "in_the_perfect_crystal": -0.89}]}, "−1": {"guest": -0.53, "nearest_neighbours": [{"element": "Al", "count": 2, "mean_charge": 2.56, "in_the_perfect_crystal": 2.66}, {"element": "F", "count": 8, "mean_charge": -0.9, "in_the_perfect_crystal": -0.89}]}}}, "second_code": {"method": "Our DFT code repeated the stable states in r²SCAN as single points on VASP's structures and spins, with its own PAW files and its own energies of the elements. It then searched each for a lower electronic state, with the spin free and the atoms held. The structures, the band edges, any change in a larger supercell and any hydrogen-like estimate are taken from the first calculation, so those aren't checked.", "levels_above_valence_band": {"(+2/+1)": {"VASP_eV": 1.32, "dft_eV": 1.38, "difference_as_percent_of_the_gap": 0.5}, "(+1/−1)": {"VASP_eV": 8.91, "dft_eV": 8.9, "difference_as_percent_of_the_gap": -0.1}}, "formation_energy_from_the_elements_in_mid_gap": {"VASP_eV": 2.5, "dft_eV": 2.42, "difference_as_percent": -3.2}, "search_by_charge": {"+2": "It found no state more than 0.05 eV lower.", "+1": "It found no state more than 0.05 eV lower.", "−1": "It found no state more than 0.05 eV lower."}}, "g0w0": {"method": "Our DFT code ran G₀W₀ from r²SCAN, without spin–orbit coupling, on the host's own cell, with a k-mesh of 3×3×3, and on the defect's closed shells, with the supercell's 64 sites and one k-point. A closed shell's quasiparticle gives the level with the atoms held, and our own code corrects that for the cell's size, taking its charge as a point. VASP's energy of the relaxation that follows is added where an electron leaves, and subtracted where one arrives. A level that takes several electrons at once is the mean of its steps. These levels weren't converged in the cell's size or checked against measurements, and a d or f level can depend strongly on the functional from which G₀W₀ starts.", "host's_gap_eV": 13.68, "levels": {"(+2/+1)": {"r²SCAN's_level_as_percent_of_HSE06's_gap": 13, "G₀W₀'s_level_above_its_valence_band_eV": 2.62, "as_percent_of_its_gap": 19, "steps": [{"from_charge": 1, "to_charge": 2, "G₀W₀'s_level_with_the_atoms_held_eV": 1.56, "r²SCAN's_relaxation_energy_eV": 1.08, "change_in_a_larger_supercell_eV": -0.03}]}, "(+1/−1)": {"r²SCAN's_level_as_percent_of_HSE06's_gap": 85, "G₀W₀'s_level_above_its_valence_band_eV": 10.96, "as_percent_of_its_gap": 80, "steps": [{"from_charge": 1, "to_charge": 0, "G₀W₀'s_level_with_the_atoms_held_eV": 12.45, "r²SCAN's_relaxation_energy_eV": 1.21, "change_in_a_larger_supercell_eV": -0.1}, {"from_charge": -1, "to_charge": 0, "G₀W₀'s_level_with_the_atoms_held_eV": 7.74, "r²SCAN's_relaxation_energy_eV": 3.0, "change_in_a_larger_supercell_eV": 0.04}]}}}}, "HSE06": {"method": {"name": "HSE06 supercell at one k-point, with the atoms relaxed from where r²SCAN left them after a search in PBEsol, and corrected for its size, with r²SCAN's changes of energy in a larger supercell of 152 atoms", "program": "Our DFT code, after the semilocal runs in VASP 6.6.1, with our own scripts for the search, the relaxations and the size correction", "known_error": "As it's run here, against 9 measured levels of interstitials (all in Si or Ge), this method was 0.13 eV off on average, or 12% of the gap (28% at worst), where guessing mid-gap is 26% off. Any that it didn't find in the gap (2) count as at its edge. That missed our pass mark, since it lacked over a fifth of the levels. It gave no value for 1 more. As it's run here, against 33 measured levels of 4d and 5d metals on a site (21 in Si or Ge), this method was 0.12 eV off on average, or 10% of the gap (32% at worst), and mostly too high, where guessing mid-gap is 26% off. Any that it didn't find in the gap (6) count as at its edge. That passed our mark. The tests of the method as it's run here weren't blind: the calculation, and our rules for which values count, were refined after results on those cases had been seen, though nothing was fitted to them."}, "values": {"host_band_gap_eV": 10.54, "stable_charges": [2, 1, -1], "further_charges_may_be_stable": true, "transition_levels": [{"charges": "+2/+1", "above_valence_band_eV": 1.12, "below_conduction_band_eV": 9.42}, {"charges": "+1/-1", "above_valence_band_eV": 8.91, "below_conduction_band_eV": 1.64}]}}, "DD-RSH-CAM": {"method": {"name": "DD-RSH-CAM supercell at one k-point, with the atoms relaxed from where r²SCAN left them after a search in PBEsol, and corrected for its size, with r²SCAN's changes of energy in a larger supercell of 152 atoms", "program": "Our DFT code, after the semilocal runs in VASP 6.6.1, with our own scripts for the search, the relaxations and the size correction", "known_error": "As it's run here, against 9 measured levels of interstitials (all in Si or Ge), this method was 0.23 eV off on average, or 20% of the gap (54% at worst), and mostly too high, where guessing mid-gap is 26% off. Any that it didn't find in the gap (2) count as at its edge. That missed our pass mark, since it lacked over a fifth of the levels. It gave no value for 1 more. As it's run here, against 31 measured levels of 4d and 5d metals on a site (21 in Si or Ge), this method was 0.17 eV off on average, or 13% of the gap (32% at worst), and mostly too high, where guessing mid-gap is 25% off. Any that it didn't find in the gap (6) count as at its edge. That passed our mark. It gave no value for 2 more. The tests of the method as it's run here weren't blind: the calculation, and our rules for which values count, were refined after results on those cases had been seen, though nothing was fitted to them."}, "values": {"host_band_gap_eV": 15.53, "stable_charges": [3, 2, 1, 0, -1], "further_charges_may_be_stable": true, "transition_levels": [{"charges": "+3/+2", "above_valence_band_eV": 0.74, "below_conduction_band_eV": 14.78}, {"charges": "+2/+1", "above_valence_band_eV": 3.98, "below_conduction_band_eV": 11.55}, {"charges": "+1/0", "above_valence_band_eV": 12.8, "below_conduction_band_eV": 2.73}, {"charges": "0/-1", "above_valence_band_eV": 12.85, "below_conduction_band_eV": 2.68}], "capture_of_a_carrier": {"charge_before": 2, "captures": "electron", "zero_phonon_line_eV": 11.55, "relaxation_energy_eV": 1.82, "mean_phonon_energy_meV": 67, "huang_rhys_factor": 27.1, "classical_barrier_to_nonradiative_capture_eV": 13.03, "emission_peak_if_radiative_eV": 9.73, "emission_width_at_300_K_eV": 0.89}}}}, "agreement": "The functionals r²SCAN, HSE06 and DD-RSH-CAM agree that this defect can turn positive (a donor level) or negative (an acceptor level), but not on its charges: in r²SCAN and HSE06 it is stable at a charge of +2, +1 and −1; in DD-RSH-CAM at +3, +2, +1, 0 and −1. A level counts here however deep it is, and needn't dope the crystal. Further charges may be stable in each. Of the levels that can be compared, (+2/+1) differs most: r²SCAN, HSE06 and DD-RSH-CAM put it 13%, 11% and 26% of the way up their gaps, and differ by 15% of the gap. These results aren't independent: the hybrids start from r²SCAN's structures and spins, or from each other's, and try no other charge, and r²SCAN takes HSE06's band edges.", "formation_energy_from_the_elements_in_mid_gap": {"about": "The guest comes from its element at 0 K, and any atom that it replaces returns to its own, so no compound limits their chemical potentials. The Fermi level is in the middle of HSE06's gap, and each method has its own lowest charge there. The elements have r²SCAN's structures and magnetic orders in each method, but for weak moments and moves worth under 0.05 eV, and any change that r²SCAN found in a larger supercell is added in each. Unless it's noted otherwise, the r²SCAN and rev-vdW-DF2 values are VASP's, shifted by our DFT code's difference from it on single points in r²SCAN. The HSE06 value comes from the same code and supercells as its levels, with no dispersion forces. The rev-vdW-DF2 value comes from single points in VASP on r²SCAN's structures and spins, at each charge within 0.5 eV of the lowest in r²SCAN. HSE06's and rev-vdW-DF2's formation energies haven't been checked against measurements.", "r²SCAN": {"program": "VASP, shifted towards our DFT code", "charge": 1, "energy_eV": 2.42}, "HSE06": {"program": "our DFT code", "charge": 1, "energy_eV": 2.66, "by_charge_with_fermi_level_at_valence_band_top_eV": {"+2": -3.73, "+1": -2.61, "−1": 15.2}}, "rev-vdW-DF2": {"program": "VASP, shifted towards our DFT code", "charge": 1, "energy_eV": 2.76}, "agreement": {"on_the_sign": "they agree", "spread_eV": 0.34, "spread_as_percent_of_the_mean_size": 13}}, "explaining_quantities": {"about": "These are for the first supercell, and the charges that came out stable, except those whose energy is only an estimate. Each functional relaxes from the last one's structure, and stops once it's predicted to gain under 8 meV more (16 in r²SCAN, after its first step), so distances may be a few hundredths of an Å off its own minimum, or still the last one's. One k-point can split bonds that should be equal, by as much as 6% for a soft centre in a narrow gap, and so a splitting of that size doesn't show a real distortion. A guest's move off its site may be false too. Orbitals are Kohn–Sham ones at the supercell's one k-point, which misses the band edges, and count from that functional's own valence-band top with no correction for the cell's charge, so they aren't transition levels. The nearest atoms needn't all be bonded.", "host_band_edges_on_r²SCAN's_structure_with_the_mean_potentials_aligned": {"r²SCAN": {"valence_band_top_eV": 0.0, "conduction_band_bottom_eV": 9.08}, "HSE06": {"valence_band_top_eV": -1.18, "conduction_band_bottom_eV": 9.34}}, "host_static_permittivity_in_r²SCAN_principal_values": [4.7, 4.7, 5.0], "r²SCAN": {"moments_and_shares": "within VASP's atomic spheres", "by_charge": {"+2": {"nearest_atoms_Å": {"F": [2.06, 2.07, 2.27, 2.39, 2.4, 2.48, 2.53, 2.53, 2.58, 2.58]}, "largest_move_of_a_host_atom_Å": 0.19, "the_cell's_moment_μB": 1, "moment_on_the_guest_μB": 0.64, "highest_filled_orbital": {"eV": 0.05, "percent_on_the_guest": 59}, "lowest_empty_orbital": {"eV": 0.86, "percent_on_the_guest": 67}}, "+1": {"no_atom_moved_in_this_functional": true, "nearest_atoms_Å": {"F": [2.23, 2.23, 2.23, 2.53, 2.53, 2.54, 2.54, 2.54, 2.56]}, "largest_move_of_a_host_atom_Å": 0.22, "the_cell's_moment_μB": 0, "highest_filled_orbital": {"eV": 2.32, "percent_on_the_guest": 87}, "lowest_empty_orbital": {"eV": 8.57, "percent_on_the_guest": 50}}, "-1": {"nearest_atoms_Å": {"F": [2.4, 2.52, 2.61, 2.62, 2.74, 2.77, 2.78, 2.79, 2.96], "Al": [2.41, 2.49]}, "largest_move_of_a_host_atom_Å": 2.19, "the_cell's_moment_μB": 0, "highest_filled_orbital": {"eV": 5.5, "percent_on_the_guest": 55}, "lowest_empty_orbital": {"eV": 9.64, "percent_on_the_guest": 29}}}}, "HSE06": {"moments_and_shares": "Hirshfeld's and Voronoi's, in our DFT code", "by_charge": {"+2": {"nearest_atoms_Å": {"F": [2.03, 2.05, 2.28, 2.38, 2.38, 2.45, 2.53, 2.54]}, "largest_move_of_a_host_atom_Å": 0.17, "the_cell's_moment_μB": 1, "moment_on_the_guest_μB": 0.71, "highest_filled_orbital": {"eV": -0.12, "percent_on_the_guest": 39}, "lowest_empty_orbital": {"eV": 2.74, "percent_on_the_guest": 70}}, "+1": {"nearest_atoms_Å": {"F": [2.24, 2.24, 2.24, 2.54, 2.54, 2.54, 2.54, 2.54, 2.54]}, "largest_move_of_a_host_atom_Å": 0.21, "the_cell's_moment_μB": 0, "highest_filled_orbital": {"eV": 2.29, "percent_on_the_guest": 81}, "lowest_empty_orbital": {"eV": 10.18, "percent_on_the_guest": 26}}, "-1": {"nearest_atoms_Å": {"F": [2.36, 2.53, 2.6, 2.63, 2.73, 2.75, 2.78, 2.79], "Al": [2.42, 2.48]}, "largest_move_of_a_host_atom_Å": 2.21, "the_cell's_moment_μB": 0, "highest_filled_orbital": {"eV": 6.17, "percent_on_the_guest": 38}, "lowest_empty_orbital": {"eV": 10.98, "percent_on_the_guest": 19}}}}, "DD-RSH-CAM": {"moments_and_shares": "Hirshfeld's and Voronoi's, in our DFT code", "by_charge": {"+3": {"nearest_atoms_Å": {"F": [2.0, 2.0, 2.01, 2.08, 2.08, 2.09]}, "largest_move_of_a_host_atom_Å": 0.31, "the_cell's_moment_μB": 2, "moment_on_the_guest_μB": 1.25, "highest_filled_orbital": {"eV": -0.22, "percent_on_the_guest": 0}, "lowest_empty_orbital": {"eV": 6.66, "percent_on_the_guest": 63}}, "+2": {"nearest_atoms_Å": {"F": [2.07, 2.1, 2.3, 2.39, 2.39, 2.41, 2.49, 2.49, 2.52, 2.53]}, "largest_move_of_a_host_atom_Å": 0.14, "the_cell's_moment_μB": 1, "moment_on_the_guest_μB": 0.85, "highest_filled_orbital": {"eV": -0.29, "percent_on_the_guest": 2}, "lowest_empty_orbital": {"eV": 8.2, "percent_on_the_guest": 82}}, "+1": {"nearest_atoms_Å": {"F": [2.3, 2.3, 2.3, 2.52, 2.52, 2.52, 2.52, 2.52, 2.52, 2.67, 2.67, 2.67]}, "largest_move_of_a_host_atom_Å": 0.14, "the_cell's_moment_μB": 0, "highest_filled_orbital": {"eV": 2.34, "percent_on_the_guest": 83}, "lowest_empty_orbital": {"eV": 15.21, "percent_on_the_guest": 26}}, "0": {"nearest_atoms_Å": {"F": [2.43, 2.43, 2.43, 2.63, 2.63, 2.63, 2.63, 2.63, 2.63, 2.75, 2.75, 2.75]}, "largest_move_of_a_host_atom_Å": 0.27, "the_cell's_moment_μB": 1, "moment_on_the_guest_μB": 0.46, "highest_filled_orbital": {"eV": 11.03, "percent_on_the_guest": 43}, "lowest_empty_orbital": {"eV": 15.07, "percent_on_the_guest": 30}}, "-1": {"nearest_atoms_Å": {"F": [2.35, 2.59, 2.59, 2.63, 2.7, 2.7, 2.75, 2.79, 2.9], "Al": [2.44, 2.52]}, "largest_move_of_a_host_atom_Å": 2.21, "the_cell's_moment_μB": 0, "highest_filled_orbital": {"eV": 8.26, "percent_on_the_guest": 37}, "lowest_empty_orbital": {"eV": 15.86, "percent_on_the_guest": 22}}}}}, "structure": {"host": {"relaxed_in": "r²SCAN", "relaxed_by": "our DFT code", "cell": {"a": 4.884, "c": 12.484}, "sites": [["Al", "6b", 0, 0, 0], ["F", "18e", 0.4135, 0, 0.25]], "starting_structure": "a measured one from the Crystallography Open Database"}, "defect_in_r²SCAN": {"supercell_vectors_Å": [[-4.884, -8.459, 0.0], [-9.768, 0.0, 0.0], [-4.884, -2.82, -8.323]], "the_16_nearest_atoms_from_the_guest_by_charge_Å": {"+2": [["F", 0.76, -1.92, -0.07], ["F", 0.75, 1.92, 0.08], ["F", -2.27, 0.0, 0.0], ["F", 1.19, -0.36, -2.04], ["F", 1.19, 0.37, 2.05], ["F", 2.48, 0.0, 0.0], ["F", -0.6, -1.4, 2.02], ["F", -0.6, 1.41, -2.02], ["F", -1.22, 1.04, 2.02], ["F", -1.22, -1.04, -2.02], ["F", -1.66, -2.46, 0.02], ["Al", 2.32, -1.49, -1.12], ["F", -1.67, 2.47, -0.02], ["Al", 2.33, 1.49, 1.13], ["Al", -0.28, -2.96, 1.1], ["Al", -0.28, 2.97, -1.1]], "+1": [["F", 1.11, -1.93, -0.01], ["F", 1.11, 1.93, -0.01], ["F", -2.23, 0.0, -0.01], ["F", 1.42, 0.38, 2.06], ["F", -0.4, -1.42, 2.06], ["F", -1.04, 1.05, 2.06], ["F", 1.42, -0.37, -2.07], ["F", -0.4, 1.42, -2.07], ["F", -1.05, -1.05, -2.09], ["F", -1.41, -2.44, -0.01], ["F", 2.82, 0.0, -0.01], ["F", -1.41, 2.45, -0.01], ["Al", 2.52, 1.46, 1.06], ["Al", 0.0, -2.91, 1.06], ["Al", 2.52, -1.45, -1.08], ["Al", -2.53, 1.46, 1.06]], "-1": [["F", -0.99, 0.5, -2.12], ["Al", 0.54, -2.03, 1.2], ["Al", -2.25, -0.81, -0.72], ["F", -0.58, 2.45, 0.15], ["F", 2.49, 0.79, 0.12], ["F", 1.62, -0.3, -2.04], ["F", -1.0, 1.11, 2.29], ["F", -2.61, 0.91, 0.05], ["F", 1.08, -0.7, 2.46], ["F", 2.1, -1.83, 0.16], ["F", 0.89, 2.12, -1.86], ["F", -2.53, -1.27, 1.01], ["Al", 0.48, 0.79, -3.02], ["Al", 3.0, -0.67, -0.89], ["F", -1.58, -2.12, -1.8], ["Al", -2.04, 2.16, 1.2]]}}}, "notes": {"on all the methods": ["Charges from +3 to −1 were calculated, in a supercell of 64 atoms whose images lie 9.8 Å apart. There, at one mean-value k-point, away from Γ, VASP relaxed 112 defect structures with PBEsol, and then, with r²SCAN, the best at each charge that the defect held. A relaxation stops, often at its first step in the second functional, once it is predicted to gain under 4 meV more in the first or 8 meV in the second (16 after its first step), and that gain is counted. One that runs out of steps may have up to 50 meV left. The size correction (after Kumagai and Oba) uses a static permittivity of 4.7 to 5.0 by axis. Of the structures in PBEsol, 80 began from random places, at charges of +2, +1, 0 and −1, and two of these came to no usable end. An earlier best structure at each such charge was also relaxed further in PBEsol, towards a tolerance of 0.2 meV. Where PBEsol left other forms near the best there, the lowest few were relaxed in r²SCAN too. Last, eight in PBEsol began from the best structure of a nearby charge. That stage, with its finds carried to nearby charges, lowered the first supercell's own state by 0.46 eV at −1.", "Only its likeliest places and some random ones were calculated, so a lower one may have been missed.", "A guest that takes a host atom's site, and leaves that atom between the others, can count as this defect too, but the search often misses such forms. The values aren't compared with those of the two as separate defects, which may cost less.", "At a charge of −1 it has pushed one F so far that it may have taken that atom's site, and left that atom as the interstitial. The two may then cost less apart.", "Only the nearest neighbours are listed, so longer bonds may be left out.", "Every value leaves out spin–orbit coupling, which in r²SCAN hardly changes the host's gap.", "The host was relaxed with its symmetry kept. On a coarser k-mesh that both codes took, VASP's gap with the supercell's PAW files differs from our DFT code's in HSE06 by −0.041 eV (−0.4%), and in DD-RSH-CAM by −0.172 eV (−1.1%). The conduction-band bottom is set by our DFT code's gap, so depths below it from VASP's cells would change by as much against VASP's own.", "DD-RSH-CAM's share of exact exchange comes from the electronic permittivity in r²SCAN, and wasn't made self-consistent. Fitted to the screening in the random-phase approximation on r²SCAN's bands, its inverse range is 1.55 Å⁻¹.", "The search can still miss a lower structure. In 91 settled defects of a random sample, twelve further random starting structures at each charge that they held lowered the least energy at some Fermi level by over 0.1 eV in 11, in r²SCAN's first supercell. The median of those falls was 0.4 eV (17% of the gap), and the largest 1.9 eV. Counting unstable charges too, 27 of 424 states fell by over 0.1 eV. This record's search had one more round than was tested there, and how often that still misses a structure wasn't measured.", "At a charge of −1, the search's last stage replaced its earlier state, for a gain of under 0.5 eV. That earlier state could still be the lower in a larger supercell or a hybrid.", "To scale any error here, 0.1 eV is 0.95% of this crystal's gap in HSE06. The tests and other runs of ours that the methods' notes cite mostly used earlier builds of the programs."], "on r²SCAN": ["Aligned by the mean electrostatic potential, HSE06's valence-band top lies 1.18 eV below r²SCAN's, and its conduction-band bottom 0.26 eV above r²SCAN's, whose gap is 9.08 eV with the supercell's settings. Unless it is said below, a deep level stays put while those edges move, so its depth changes by that edge's shift.", "With r²SCAN, VASP also relaxed the states that are stable or nearly so in a larger supercell, of 152 atoms whose images lie 12.5 Å apart, and corrected them likewise. That changed their energies by −0.02 eV at +2, −0.05 eV at +1, −0.15 eV at 0 and −0.11 eV at −1. The results include those changes, while the structures and the relaxation that follows a capture are the first cell's. Any other charge takes the change of the nearest one that was repeated. Counting from the valence-band top, the first cell alone gave (+2/+1) at 1.35 eV; (+1/−1) at 8.94 eV.", "The level (+1/−1) takes more than one electron at once, but there the charge 0 lies 0.02 eV higher, so near that a negative U isn't shown.", "At a charge of +1, it has 9 F at 2.23 to 2.56 Å. At a charge of +2, with one unpaired electron and 65% of the atoms' spin on one Ag, it has 6 F at 2.06 to 2.48 Å. At a charge of −1, it has 8 F at 2.40 to 2.79 Å and 2 Al at 2.41 to 2.49 Å, and one F atom has moved 2.2 Å away from it.", "At a charge of −1 the defect can capture a hole from the valence-band top, which frees 8.89 eV. The atoms then rearrange, by 14.2 amu^½ Å in mass-weighted distance, and give 3.00 eV to phonons, so the emission peaks at 5.89 eV. Of that relaxation, 0.65 eV is the correction for the cell's size, mostly for the ions' polarisation beyond it. The motion and its forces are only those within the cell. An atom moves by 1.5 Å or more, even to the nearest copy of the final structure. Any error in HSE06's gap passes into these energies. This capture is at the level (0/−1), 8.89 eV above the valence-band top and 1.63 eV below the conduction-band bottom. That isn't among the levels above, since the state at a charge of 0 misses being stable by 0.02 eV where it comes nearest. In that state, with one unpaired electron and 56% of the atoms' spin on one Ag, it has 9 F at 2.35 to 2.65 Å. One pair of parabolas doesn't describe so long a move, so the phonons' energy, the Huang–Rhys factor and the barrier can't be trusted. This isn't the light of a transition within Ag's own d or f shells, which wasn't calculated. The hole is taken from its band's edge, though by this method it first traps itself in this crystal, by 1.62 eV, which would lower the zero-phonon line by as much. In our tests of an earlier version of this method in GaN, emission peaks were 0.15 to 0.9 eV too low, or 4 to 26% of its gap.", "Where Ag has a partly filled d or f shell, its levels are less sure, since r²SCAN misplaces such a shell.", "With the Fermi level less than 2.84 eV above the valence-band top its energy is below zero, so it would form until it had pushed the Fermi level back.", "The size correction reaches 4.9 eV in the first supercell, so the energy at a charge of +3 and +2 is less sure. By this method, the last hole at a charge of +2 is bound hardly more deeply, if at all, than one that traps itself in the perfect crystal, which gains 1.62 eV with its self-interaction avoided. So it may belong or pass to the host, and that charge may not be stable. HSE06 often makes so wide a gap too narrow, by a few tenths of an eV or, in the widest, by over 2 eV, so levels may lie further from one edge or both than is given, and one just inside the true gap may be missed. The edges' error also passes into the formation energies of charged states, and of those with a shallow or localised carrier.", "The chemical potentials rest on energies at 0 K in r²SCAN, by our DFT code, of the elements, the host and any competing phases, each relaxed within its symmetry and searched for lower magnetic states in small cells. Those phases were picked from lists of known and predicted crystals by earlier calculations and learned potentials' estimates, so one may have been missed. Unmeasured cells that seem to be only the host with a little of the guest weren't counted."], "on HSE06": ["Our DFT code then relaxed the perfect cell and five of the defect's structures in HSE06, on the same lattice. The perfect cell's atoms moved by up to 0.01 Å, which gained 0.02 eV, and the defect's structures were given the same moves beforehand. The valence-band top and the gap of 10.54 eV are HSE06's by our DFT code for the crystal's own cell, whose atoms were relaxed likewise, but on a k-mesh and with its symmetry kept. That widened the gap by 0.03 eV.", "At each structure's end our DFT code searched for a lower electronic state, with the net spin free. The atoms were held in that search, so it can miss a state that is lower only once they have moved. For the states that count it found none more than 0.03 eV lower.", "With r²SCAN, VASP also relaxed the states that are stable or nearly so in a larger supercell, of 152 atoms whose images lie 12.5 Å apart, and corrected them likewise. That changed their energies by −0.02 eV at +2, −0.05 eV at +1, −0.15 eV at 0 and −0.11 eV at −1. HSE06 wasn't run in that cell, and its energies at those charges are given the same changes. Any other charge takes the change of the nearest one that was repeated.", "As the Fermi level rises through the gap, the defect's charge goes from +2 to +1, then −1. (+2/+1) lies 1.12 eV above the valence-band top and 9.42 eV below the conduction-band bottom. (+1/−1) lies 8.91 eV above the valence-band top and 1.64 eV below the conduction-band bottom. It takes more than one electron at once, but there the charge 0 lies 0.09 eV higher, so near that a negative U isn't shown.", "Counting from the valence-band top, the study from r²SCAN's energies, in HSE06's gap of 10.52 eV on r²SCAN's structure, has (+2/+1) at 1.32 eV; (+1/−1) at 8.91 eV.", "At a charge of +1, it has 9 F at 2.24 to 2.54 Å. At a charge of +2, with one unpaired electron and 71% of the atoms' spin on one Ag, it has 6 F at 2.03 to 2.45 Å. At a charge of −1, it has 8 F at 2.36 to 2.79 Å and 2 Al at 2.42 to 2.48 Å, and one F atom has moved 2.2 Å away from it.", "The defect's own relaxation in HSE06 gained 0.20 eV at +3, 0.01 eV at +2, 0.01 eV at +1, 0.01 eV at 0 and 0.03 eV at −1.", "The following capture's numbers are only for information, and aren't settled, since one of its two states isn't counted as stable. At a charge of −1 the defect can capture a hole from the valence-band top, which frees 8.82 eV. The atoms then rearrange, by 14.4 amu^½ Å in mass-weighted distance, and give 3.04 eV to phonons, so the emission peaks at 5.78 eV. Of that relaxation, 0.65 eV is the correction for the cell's size, mostly for the ions' polarisation beyond it. The motion and its forces are only those within the cell. An atom moves by 1.5 Å or more, even to the nearest copy of the final structure. By the forces that set off that motion, the phonons' mean energy is 41 meV, and so the Huang–Rhys factor is 75. That makes the band 0.83 eV wide at half its height in the cold, and 1.02 eV at 300 K. The two states' parabolas cross 2.7 eV up, which is the classical barrier to capture without light. Any error in HSE06's gap passes into these energies. This capture is at the level (0/−1), 8.82 eV above the valence-band top and 1.73 eV below the conduction-band bottom. That isn't among the levels above, since the state at a charge of 0 misses being stable by 0.09 eV where it comes nearest. In that state, with one unpaired electron and 42% of the atoms' spin on one Ag, it has 9 F at 2.35 to 2.65 Å.", "Where Ag has a partly filled d or f shell, its levels are less sure, since its starting structures and spins come from semilocal functionals, and a hybrid too can misplace such a shell.", "In the study in r²SCAN, the last hole at a charge of +2 is bound hardly more deeply, if at all, than one that traps itself in the perfect crystal, which gains 1.62 eV with its self-interaction avoided. So it may belong or pass to the host, and that charge may not be stable. HSE06 often makes so wide a gap too narrow, by a few tenths of an eV or, in the widest, by over 2 eV, so levels may lie further from one edge or both than is given, and one just inside the true gap may be missed."], "on DD-RSH-CAM": ["Our DFT code then relaxed the perfect cell and five of the defect's structures in DD-RSH-CAM, on the same lattice. The perfect cell's atoms moved by up to 0.14 Å, which gained 0.98 eV, and the defect's structures were given the same moves beforehand. The valence-band top and the gap of 15.53 eV are DD-RSH-CAM's by our DFT code for the crystal's own cell, whose atoms were relaxed likewise, but on a k-mesh and with its symmetry kept. That widened the gap by 0.12 eV. DD-RSH-CAM's share of exact exchange falls from 100% at short range to 51% at long range, which is the inverse of the crystal's electronic permittivity, and is half way between at 0.3 Å.", "At each structure's end our DFT code searched for a lower electronic state, with the net spin free. The atoms were held in that search, so it can miss a state that is lower only once they have moved. For the states that count it found none more than 0.03 eV lower.", "With r²SCAN, VASP also relaxed the states that are stable or nearly so in a larger supercell, of 152 atoms whose images lie 12.5 Å apart, and corrected them likewise. That changed their energies by −0.02 eV at +2, −0.05 eV at +1, −0.15 eV at 0 and −0.11 eV at −1. DD-RSH-CAM wasn't run in that cell, and its energies at those charges are given the same changes. Any other charge takes the change of the nearest one that was repeated.", "As the Fermi level rises through the gap, the defect's charge goes from +3 to +2, then +1, then 0, then −1. (+3/+2) lies 0.74 eV above the valence-band top and 14.78 eV below the conduction-band bottom. (+2/+1) lies 3.98 eV above the valence-band top and 11.55 eV below the conduction-band bottom. (+1/0) lies 12.80 eV above the valence-band top and 2.73 eV below the conduction-band bottom. (0/−1) lies 12.85 eV above the valence-band top and 2.68 eV below the conduction-band bottom.", "Counting from the valence-band top, the study from r²SCAN's energies, in HSE06's gap of 10.5 eV, has (+2/+1) at 1.32 eV; (+1/−1) at 8.91 eV. That puts (+2/+1) 9.19 eV and (+1/−1) 1.61 eV below HSE06's conduction-band bottom.", "At a charge of +1, it has 12 F at 2.30 to 2.67 Å. At a charge of +2, with one unpaired electron and 85% of the atoms' spin on one Ag, it has 9 F at 2.07 to 2.52 Å. At a charge of 0, with one unpaired electron and 46% of the atoms' spin on one Ag, it has 12 F at 2.43 to 2.75 Å. At a charge of +3, with two unpaired electrons and 62% of the atoms' spin on one Ag, it has 6 F at 2.00 to 2.09 Å. At a charge of −1, it has 8 F at 2.35 to 2.79 Å and 2 Al at 2.44 to 2.52 Å, and one F atom has moved 2.2 Å away from it.", "The defect's own relaxation in DD-RSH-CAM gained 0.84 eV at +3, 0.26 eV at +2, 0.11 eV at +1, 0.09 eV at 0 and 0.34 eV at −1.", "At a charge of +2 the defect can capture an electron from the conduction-band bottom, which frees 11.55 eV. The atoms then move, by 2.7 amu^½ Å in mass-weighted distance, and give 1.82 eV to phonons, so the emission peaks at 9.73 eV. Of that relaxation, 0.72 eV is the correction for the cell's size, mostly for the ions' polarisation beyond it. The motion and its forces are only those within the cell. By the forces that set off that motion, the phonons' mean energy is 67 meV, and so the Huang–Rhys factor is 27. That makes the band 0.82 eV wide at half its height in the cold, and 0.89 eV at 300 K. The two states' parabolas cross 13.0 eV up, which is the classical barrier to capture without light. Any error in DD-RSH-CAM's gap passes into these energies. Stiff modes rule the phonons' mean energy, so the Huang–Rhys factor is a lower bound. This isn't the light of a transition within Ag's own d or f shells, which wasn't calculated. This hybrid's light, as it's calculated here, wasn't checked against measurement.", "Where Ag has a partly filled d or f shell, its levels are less sure, since its starting structures and spins come from semilocal functionals, and a hybrid too can misplace such a shell.", "The charge 0 is stable by only 0.02 eV, which is within this method's error, so it may not be stable at all. In the study in r²SCAN, the last hole at a charge of +3 and +2 is bound hardly more deeply, if at all, than one that traps itself in the perfect crystal, which gains 1.62 eV with its self-interaction avoided. So it may belong or pass to the host, and those charges may not be stable. In our tests on seven alkali halides, DD-RSH-CAM's gap was within 0.45 eV of the measured one in five, and 0.8 and 1.3 eV too wide in the two fluorides. So this gap may be too wide, and levels may lie nearer one edge or both than is given.", "No charge more positive than +3 was calculated, though it may reach one, so a level may be missing, and the formation energy too high."]}, "run_times": ["HSE06 single point, with a search for lower states, in our DFT code, 2 runs (64 to 65 atoms): 109 to 243 s each on 8 vCPUs (AMD EPYC).", "HSE06 relaxation, with a search for lower states, in our DFT code, 7 runs (64 to 65 atoms): 71 to 645 s each on 8 vCPUs (AMD EPYC, Intel Xeon).", "HSE06 band edges of the host in our DFT code (8 atoms): 6 s on 16 vCPUs (AMD EPYC).", "HSE06 relaxation of the host's own cell in our DFT code (8 atoms): 19 s on 8 vCPUs (AMD EPYC).", "HSE06 band edges of the host in our DFT code (8 atoms): 10 s on 8 vCPUs (AMD EPYC).", "DD-RSH-CAM single point, with a search for lower states, in our DFT code, 2 runs (64 to 65 atoms): 144 to 190 s each on 8 vCPUs (AMD EPYC).", "DD-RSH-CAM relaxation, with a search for lower states, in our DFT code, 6 runs (64 to 65 atoms): 182 to 1,302 s each on 8 vCPUs (AMD EPYC, Intel Xeon).", "DD-RSH-CAM band edges of the host in our DFT code (8 atoms): 11 s on 16 vCPUs (AMD EPYC).", "DD-RSH-CAM relaxation of the host's own cell in our DFT code (8 atoms): 32 s on 8 vCPUs (AMD EPYC).", "DD-RSH-CAM band edges of the host in our DFT code (8 atoms): 18 s on 8 vCPUs (AMD EPYC).", "HSE06 single point of a reference in our DFT code (1 atoms): 16 s on 8 vCPUs (AMD EPYC).", "r²SCAN single point, with a search for lower states, in our DFT code, 4 runs (64 to 65 atoms): 21 to 70 s each on 8 vCPUs (AMD EPYC, Intel Xeon).", "r²SCAN single point of a reference in our DFT code (1 atoms): 4 s on 8 vCPUs (AMD EPYC).", "G₀W₀ of the host in our DFT code (8 atoms): 5 s on 16 vCPUs (AMD EPYC).", "G₀W₀ of a doped supercell in our DFT code, 2 runs (65 atoms): 30 to 135 s each on 16 vCPUs (AMD EPYC)."]}